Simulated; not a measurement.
{"formula": "Rb2CaTa2O7", "space_group": "I4/mmm", "property": "spin–orbit splittings at the band edges", "method": {"name": "r²SCAN with spin–orbit coupling", "program": "dft", "known_error": "In our tests on 11 semiconductors with no atom heavier than tellurium, r²SCAN's split-off energies were typically 5% under the measured ones (in Carrier and Wei, arXiv:cond-mat/0403409), while its gaps are usually too narrow, and its spin splittings have had only one test against measurement (Sakano et al., arXiv:1205.3005)."}, "notes": ["The bands, and so the gap, were made self-consistent with spin–orbit coupling, with no atom moved.", "The crystal has an inversion, which with time reversal keeps every level twofold, so no band's spins are split.", "Coordinates of k are in the reciprocal axes of the conventional cell.", "The remaining notes are on the crystal's structure and ground state.", "The gap in r²SCAN is typically 20 to 30% too narrow, by our tests."], "values": {"r²SCAN_gap_without_the_coupling_eV": 2.59, "r²SCAN_gap_with_the_coupling_eV": 2.58, "valence_top_at": "near k = (0.5, 0.5, 0.08)", "conduction_bottom_at": "Γ", "valence_spin_splitting_meV": 0, "valence_spin_splitting_coefficient_α_eV_Å": 0, "conduction_spin_splitting_meV": 0, "conduction_spin_splitting_coefficient_α_eV_Å": 0}, "structure": {"cell": {"a": 3.978, "c": 22.475}, "sites": [["Rb", "4e", 0, 0, 0.193], ["Ca", "2a", 0, 0, 0], ["Ta", "4e", 0, 0, 0.4088], ["O", "2b", 0, 0, 0.5], ["O", "4e", 0, 0, 0.326], ["O", "8g", 0, 0.5, 0.0817]], "relaxed_in": "r²SCAN", "starting_structure": "a calculated one, made by putting other elements into a structure from the Materials Project or the Crystallography Open Database and relaxing it with the learned potential PET-OMat"}, "ground_state": {"method": "r²SCAN", "program": "dft", "energy_above_hull_meV_per_atom": 0, "magnetic_order": "none"}, "notes_on_the_results": {"notes": ["Without the coupling, neither edge is a threefold level that lies clear of the other bands, so no split-off energy is given."]}, "run_times": {"this_property": ["r²SCAN+SOC single point with band energies (12 atoms, 49 k-points, with a search for the band edges over many further k-points): 11 s on 16 vCPUs (AMD EPYC)."]}}